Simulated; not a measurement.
{"formula": "SrY2F8", "space_group": "C2/m", "property": "elastic stiffness", "method": {"name": "r²SCAN, from the stresses under strains of about 1% with the atoms relaxed, at 0 K", "program": "dft", "known_error": "In our tests of r²SCAN on semiconductors and insulators without moments, the bulk modulus was typically 6% from the measured one (167 crystals), and the shear modulus 4%, mostly too high (57)."}, "notes": ["The constants are the independent ones, in Voigt's notation, with x along a and y in the plane of a and b.", "The first three moduli are a polycrystal's, as Hill's means of Reuss's and Voigt's bounds, and they give the sound speeds and the Debye temperature. The hydrostatic bulk modulus is a single crystal's, in the limit of zero pressure. The minimum conductivity is Cahill's estimate of what vibrations alone would carry in the same solid fully disordered, at high temperature, and isn't the crystal's.", "An elastically stable crystal can still have unstable vibrations.", "The remaining notes are on the crystal's structure and ground state.", "The gap of a halide in r²SCAN is typically 25 to 35% too narrow, by our tests."], "caution": "Some of these results are doubtful; see the notes after them.", "values": {"bulk_modulus_GPa": 90.4, "shear_modulus_GPa": 26.7, "young_modulus_GPa": 72.9, "poisson_ratio": 0.37, "elastically_stable": true, "elastic_constants_GPa": {"C11": 193, "C12": 46.2, "C13": 42.7, "C22": 191, "C23": 55.4, "C33": 153, "C44": 18.0, "C55": 40.3, "C66": 6.7, "C15": -0.8, "C25": -7.0, "C35": -15.8, "C46": -6.1}, "density_g_per_cm3": 4.78, "hydrostatic_bulk_modulus_GPa": 89.0, "bulk_modulus_bounds_GPa": [89.0, 91.8], "shear_modulus_bounds_GPa": [14.2, 39.2], "universal_anisotropy_index": 8.9, "bulk_over_shear_modulus": 3.39, "young_moduli_along_x_y_z_GPa": [176, 165, 128], "linear_compressibilities_along_x_y_z_per_TPa": [3.39, 3.15, 4.69], "longitudinal_sound_speed_km_per_s": 5.14, "transverse_sound_speed_km_per_s": 2.36, "mean_sound_speed_km_per_s": 2.66, "debye_temperature_K": 336, "minimum_lattice_thermal_conductivity_W_per_m_K": 0.98}, "structure": {"cell": {"a": 6.891, "b": 10.237, "c": 4.203, "beta": 101.83}, "sites": [["Sr", "2a", 0, 0, 0], ["Y", "4h", 0, 0.3219, 0.5], ["F", "4g", 0, 0.2472, 0], ["F", "4i", 0.3794, 0, 0.2063], ["F", "8j", 0.1887, 0.1354, 0.5723]], "relaxed_in": "r²SCAN", "starting_structure": "a calculated one, made by putting other elements into a structure from the Materials Project or the Crystallography Open Database and relaxing it with the learned potential PET-OMat"}, "ground_state": {"method": "r²SCAN", "program": "dft", "energy_above_hull_meV_per_atom": 22, "magnetic_order": "none"}, "notes_on_the_results": {"notes": ["The crystal is so anisotropic that its polycrystal's shear modulus, and what follows from that, is only a rough guide."]}, "run_times": {"this_property": ["r²SCAN relaxation in a fixed cell for the elastic constants, 9 runs (11 atoms, 144 k-points): from 9 s (2 steps) to 46 s (4 steps) on 4 vCPUs, summing to 3.7 min."]}}